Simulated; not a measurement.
{"formula": "AgMnF4", "space_group": "P2_1/c", "property": "effective masses", "method": {"name": "r²SCAN+U without spin–orbit coupling or phonons, as the bare bands' conductivity masses, averaged over each edge's carriers at 300 K", "program": "The DFT code and BoltzTraP2 26.3.1"}, "notes": ["A carrier's mass is the harmonic mean over directions.", "The distance to the next band is the least at one k-point, among the states within 0.1 eV of the edge.", "A density-of-states mass is that of one band with both spins which would hold as many carriers.", "The moments are held in their order, which a real crystal may have lost at 300 K. Another order, even of nearly the same energy, can halve or double a heavy mass.", "These masses can depend strongly on the U, and with the same U two codes differed by a quarter in one of our tests. Real carriers in such a crystal may hop as small polarons, which are left out.", "Coordinates of k are in the reciprocal axes of the conventional cell.", "The remaining notes are on the crystal's structure and ground state.", "In our tests on five chlorides and bromides, the gap in r²SCAN with a U was up to 1.5 eV too narrow. We have tested no fluoride, whose gap may be several eV too narrow.", "r²SCAN+U can choose the wrong magnetic order, or give one to a crystal that really has none."], "caution": "Some of these results are doubtful; see the notes after them.", "structure": {"cell": {"a": 5.61, "b": 5.257, "c": 5.319, "beta": 95.07}, "sites": [["Ag", "2a", 0, 0, 0], ["Mn", "2d", 0.5, 0, 0.5], ["F", "4e", 0.2012, 0.1307, 0.4064], ["F", "4e", 0.3809, 0.8303, 0.7744]], "relaxed_in": "r²SCAN+U (U = 1.7 eV on Mn)", "starting_structure": "a calculated one, made by putting other elements into a structure from the Materials Project or the Crystallography Open Database and relaxing it with the learned potential PET-OMat"}, "values": {"electron_mass_mₑ": 3.5, "electron_masses_by_direction_mₑ": {"at 14° from [10−1]": 2.2, "along b": 4.2, "at 17° from [101]": 6.1}, "electron_density_of_states_mass_mₑ": 3.4, "effective_density_of_conduction_states_at_300_K_per_cm3": 1.6e+20, "conduction_bottom_at": "near k = (0.33, 0, −0.36)", "distance_to_the_next_conduction_band_of_its_spin_eV": 0.04, "distance_to_the_conduction_bottom_of_the_other_spin_eV": 1.68, "hole_mass_mₑ": 4.4, "hole_masses_by_direction_mₑ": {"at 13° from [101]": 3.3, "along b": 4.2, "at 10° from [10−1]": 7.7}, "hole_density_of_states_mass_mₑ": 2.7, "effective_density_of_valence_states_at_300_K_per_cm3": 1.1e+20, "valence_top_at": "Γ", "distance_to_the_next_valence_band_of_its_spin_eV": 0.35, "distance_to_the_valence_top_of_the_other_spin_eV": 0.15}, "ground_state": {"method": "r²SCAN+U", "program": "dft", "energy_above_hull_meV_per_atom": 0, "magnetic_order": "ferromagnetic", "kind_of_order_is_decided_in_this_method": false}, "notes_on_the_results": {"notes": ["The gap of these bands, 1.24 eV, is well under HSE06's, 2.92, but HSE06 can overstate the gaps of such compounds, so either may be the nearer.", "The remaining notes are on the crystal's structure and ground state.", "The crystal's relaxation moved far from the starting structure.", "The magnetic order is undecided, since the lowest states are too close to rank with confidence.", "The gap depends on the order: in r²SCAN+U and on the same k-points, another state, with opposed spins and no net moment, has a gap that is 0.19 eV wider."], "on_the_method": {"known_error": "We have no test on magnets or on bands as narrow as its electrons' and holes', whose masses depend strongly on the functional and the U, and whose real carriers often hop as small polarons."}}, "run_times": {"this_property": ["r²SCAN+U single point with band energies, 6 runs (12 atoms, 256 k-points, spin-polarised): from 12 s (bands at 1 k-point) to 29 s (bands at 320 k-points) on 16 vCPUs (AMD EPYC), summing to 2.0 min.", "BoltzTraP2, band interpolation and Boltzmann transport (12 atoms, 6 bands, 466 irreducible k-points): 7 s on 4 vCPUs (AMD EPYC).", "Together these used 32 vCPU-minutes."]}}